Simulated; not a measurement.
{"series": "Guests put into the same voids of amorphous Ti₄₂C₁₇N₄₁, in which only the guest changes", "guest": "Cu", "host": "amorphous Ti₄₂C₁₇N₄₁", "what": "One extra Cu atom, put in turn into each cell's roomiest void and the roomiest that lies 4.5 Å or more from that, and the lowest way that was found out of the place in which it comes to rest. That can be the site of a host atom, which it has pushed away. These are single hops, often uphill or with neighbours moving too, and not a path across the film.", "method": "Plane-wave PAW DFT in our DFT code, in neutral cells at the host's own lattice, with a Gaussian smearing of 0.1 eV and no vibrational terms. r²SCAN relaxed the atoms to about 0.025 eV/Å, and ran climbing-image elastic bands to 0.06, at the one k-point (¼, ¼, ¼) and without the program's default test that a top has only one unstable direction. Its energies are single points with a search for lower electronic states, on a shifted 2×2×2 mesh, with a smooth cutoff centred on 510 eV, and are extrapolated to no smearing. PBEsol and RPBE have the same structures, scaled to the host's volume in that functional, with no relaxation or search of their own, so a very low barrier can come out negative. They start from r²SCAN's state, or for a foreign guest from V to Ni afresh, with a moment on it.", "search": "The learned potential PET-MAD-S 1.6 let the guest fall, up to six times, to any lower state that it found within 2 Å or behind a barrier under 0.3 eV. It then pulled it in up to 16 directions until it rested in a well 2 Å or more away, and relaxed up to six of those paths. r²SCAN ran up to four of the lowest. From r²SCAN's start, the learned potential PET-MAD then made bands to up to 32 points around the guest, and r²SCAN ran up to three of the lowest. Where r²SCAN met a lower start, both searches proposed again from there, for up to six rounds in all. r²SCAN's lowest band from the last start that moves the guest 1.8 Å or more is given, with any that ends in a well preferred. In 1 of the voids a like guest's result pointed to a much lower path or site, so its path, or its whole structure with this guest in its place, was tried too, with more rounds from any lower start. ", "definitions": "The solution energy is the cell's with the guest, less the host's and that of an atom of the guest's element. Where the host relaxed to a lower state once the guest was taken out, that state is the reference (host_settled_by_eV). The barrier is the path's top over its start, and the top over the element is the sum of those two. Any settling of the glass along the path counts in its top and end. An element's reference is its crystal, relaxed in each functional: face-centred cubic Cu. A rate is (kT/h) exp(−barrier/kT), with that prefactor assumed, for a guest that is already at the start. It ignores the hop back, and so is no rate of diffusion. Neighbours lie within 0.45 Å of the sum of the two covalent radii. Charges and volumes are Bader's, and are null where the program warned of unstable basins at or beside the guest, and for Be, whose charges proved erratic. Moments are Hirshfeld's, and in a host that is otherwise no magnet a small one on the cell alone may be an artefact. atoms_near lists those within 3.6 Å of the guest, by their x, y and z from it in Å. band is at the one k-point, and gives each image's distance of the guest from its start in Å, and its energy in eV. Of the other bands, an unfinished one was usually stopped as too high, so its top is no saddle, and one to no well ends under 0.05 eV below its top. band's_warnings are the program's own codes. estimated_change_at_a_relaxed_volume_eV comes from the pressures and the bulk modulus, and isn't included in any value.", "lab_check": "This missed its check. It rests on three loose measurements of Cu's activation energy, with a mark of 25% on average. The last probably includes the energy of solution, and our mean top over the element is 58% under it. We found no value that we could use for amorphous Ta–N, Ta–Si–N, Ti–Si–N, W–N or a carbide. In 32 scored cases in metallic glasses the same barrier was on average 53% off, and too low in all. So these single hops' barriers and rates shouldn't be taken for those of long-range diffusion. No solution energy was checked.", "known_errors": "Sites differ, so in nitrides and carbides a case's mean solution energy has a standard error of about 0.24 eV (34% of its typical size), and its mean barrier one of 0.23 eV (18%). In other hosts those are 0.16 eV (26%) and 0.18 eV (16%). A missed path leaves a barrier too high, and a missed site leaves a solution energy too high and usually its barrier too low. A settling of the glass that no run exposed counts as binding, and leaves a solution energy too low. The later rounds of the search lowered the first round's top by over 0.1 eV in 161 of 791 voids. In 5% of hops the motion across the top is chiefly the host's, so the barrier of the guest's own step may differ. In 15 cases, a search twice as hard from another seed moved 90 solution energies by a mean of 0.24 eV (31% of their mean size): 22 down and 14 up by over 0.1 eV, and at worst by 2.0. It moved 88 barriers by a mean of 0.29 eV (22% of their mean size): 22 down and 24 up by over 0.1 eV, and at worst by 2.5. It moved those 15 cases' mean barriers by a mean of 0.16 eV (12% of their mean size). Going from the one k-point to the mesh moved 1309 barriers of voids and vacancies by a mean of 0.05 eV (5% of their mean size), and a 3×3×3 mesh then moved 16 voids' barriers by a mean of 0.02 eV (1% of their mean size). VASP's r²SCAN, on the same structures, differed from 23 barriers by a mean of 0.005 eV (0.5% of their mean size). The test of a top's order left 13 voids' barriers unchanged, 12 of them in metallic glasses. Three more, in trial cells of nitrides, gave no comparison, as the repeat found a lower start. No larger cell was tried.", "the_host": {"cells": "3 periodic cells with no surface, chosen from four or five for a low energy and no strong Bragg peak, though so small a cell can be partly ordered or demixed. Learned potentials quenched them from the melt (NEP89, under 1 GPa, at about 100 K/ps; PET-MAD-S 1.6 at about 800 K/ps), with springs to keep hot anions from pairing. The learned PET-MAD-S 1.6 annealed each briefly and kept whichever of 380 or more local disturbances, swaps of unlike atoms among them, lowered it, and r²SCAN relaxed it to about zero stress. Such a glass can still settle further, and a deposited film can be more porous, less pure or crystalline.", "atoms_in_a_cell": {"C": 20, "N": 50, "Ti": 50}, "in_r²SCAN_without_spin": {"density_g_cm3": 4.28, "one_cell's_rough_bulk_modulus_GPa": 150, "states_at_the_Fermi_level_per_eV_and_atom": 0.25, "mean_Bader_charges_e": {"C": -0.75, "N": -1.59, "Ti": 1.89}}}, "over_the_voids": {"solution_energy_eV": {"count": 6, "mean": {"PBEsol": 0.43, "RPBE": 0.82}, "r²SCAN's_range": [0.11, 1.16], "r²SCAN's_standard_error": 0.17, "methods'_agreement_beyond_0.05_eV": {"on_each_member's_sign": {"agree": 5, "disagree": 1}, "on_each_pair's_order": {"agree": 14, "disagree": 0, "too_close_to_tell": 1}}}, "barrier_eV": {"count": 6, "mean": {"r²SCAN": 0.67, "PBEsol": 0.67, "RPBE": 0.63}, "methods'_agreement_beyond_0.05_eV": {"on_each_member's_sign": {"agree": 6, "disagree": 0}, "on_each_pair's_order": {"agree": 13, "disagree": 0, "too_close_to_tell": 2}}}, "top_over_the_element_eV": {"count": 6, "mean": {"r²SCAN": 1.32, "RPBE": 1.45}, "r²SCAN's_range": [0.97], "r²SCAN's_standard_error": 0.12, "methods'_agreement_beyond_0.05_eV": {"on_each_member's_sign": {"agree": 6, "disagree": 0}, "on_each_pair's_order": {"agree": 10, "disagree": 0, "too_close_to_tell": 5}}}}, "voids": [{"cell": 1, "solution_energy_eV": {"r²SCAN": 0.49, "PBEsol": 0.28, "RPBE": 0.76}, "barrier_eV": {"r²SCAN": 0.86, "PBEsol": 0.86}, "top_over_the_element_eV": {"r²SCAN": 1.36, "PBEsol": 1.13, "RPBE": 1.53}, "end_over_start_eV": {"r²SCAN": 0.37, "PBEsol": 0.37, "RPBE": 0.26}, "barrier_in_VASP_on_the_same_structures_eV": {"r²SCAN": 0.86}, "log10_of_the_hop's_rate_per_s": {"100 °C": {"r²SCAN": 1.3, "PBEsol": 1.3, "RPBE": 2.4, "spread": 1.1}, "400 °C": {"r²SCAN": 6.7, "PBEsol": 6.7, "RPBE": 7.3, "spread": 0.6}}, "host_settled_by_eV": {"r²SCAN": 0.23}, "in_r²SCAN": {"start's_distance_from_the_void_Å": 2.6, "at_the_start": {"neighbours": {"C": {"count": 1, "shortest_Å": 2.21, "mean_Å": 2.21}, "N": {"count": 3, "shortest_Å": 2.02, "mean_Å": 2.15}, "Ti": {"count": 6, "shortest_Å": 2.76, "mean_Å": 2.91}}, "charge_e": 0.62, "volume_Å³": 11.8, "moment_μB": 0.0}, "host_atoms_displaced_over_1_Å_at_the_start": {"N": 1, "Ti": 1}, "rise_in_the_cell's_pressure_on_insertion_GPa": -0.2, "estimated_change_at_a_relaxed_volume_eV": {"solution_energy": 0.01, "barrier": -0.09}, "at_the_top": {"neighbours": {"C": {"count": 4, "shortest_Å": 1.92, "mean_Å": 2.2}, "N": {"count": 2, "shortest_Å": 1.94, "mean_Å": 2.11}, "Ti": {"count": 4, "shortest_Å": 2.47, "mean_Å": 2.73}}, "charge_e": 0.56, "volume_Å³": 11.8, "moment_μB": 0.0}, "moving_most_across_the_top": "the guest", "at_the_end": {"neighbours": {"C": {"count": 3, "shortest_Å": 1.86, "mean_Å": 2.18}, "N": {"count": 1, "shortest_Å": 1.82, "mean_Å": 1.82}, "Ti": {"count": 5, "shortest_Å": 2.54, "mean_Å": 2.71}}, "charge_e": 0.34, "volume_Å³": 13.5, "moment_μB": 0.0}, "jump_Å": 2.92, "neighbours_left_behind": 9, "other_atoms_that_moved_over_1_Å": [], "band": [[0.0, 0.0], [0.3, 0.09], [0.7, 0.19], [1.1, 0.38], [1.4, 0.7], [1.8, 0.9], [2.2, 0.78], [2.6, 0.56], [2.9, 0.41]], "other_bands'_tops_eV": ["0.90", "0.90", "1.13 (unfinished)", "1.13 (unfinished)", "1.65 (unfinished)", "1.82 (unfinished)"], "moved_with_spin": false, "rise_in_the_cell's_pressure_from_start_to_top_GPa": 1.05}}, {"cell": 1, "solution_energy_eV": {"r²SCAN": 0.11, "PBEsol": -0.16, "RPBE": 0.31}, "end_over_start_eV": {"PBEsol": 0.85, "RPBE": 0.72}, "log10_of_the_hop's_rate_per_s": {"100 °C": {"r²SCAN": -0.5, "PBEsol": -1.5, "RPBE": 0.2, "spread": 1.7}, "400 °C": {"r²SCAN": 5.7, "PBEsol": 5.2, "RPBE": 6.1, "spread": 0.9}}, "host_settled_by_eV": {"r²SCAN": 0.27}, "in_r²SCAN": {"start's_distance_from_the_void_Å": 0.7, "at_the_start": {"neighbours": {"C": {"count": 1, "shortest_Å": 2.44, "mean_Å": 2.44}, "N": {"count": 3, "shortest_Å": 1.89, "mean_Å": 2.0}, "Ti": {"count": 7, "shortest_Å": 2.58, "mean_Å": 2.88}}, "charge_e": 0.54, "volume_Å³": 11.9, "moment_μB": 0.0, "atoms_near": "N 0.01 -1.88 -0.25; N 0.53 1.82 0.37; N -1.67 -0.14 1.40; C -0.60 1.03 -2.13; Ti -1.03 1.73 1.61; Ti -0.99 -1.07 -2.18; Ti -1.00 -1.93 1.72; Ti 1.68 1.84 -1.22; Ti 1.79 -1.82 -1.38; N -2.73 -0.48 -1.04; Ti 2.05 1.71 1.67; C 2.61 -1.76 0.57; C 2.24 -1.35 1.85; N 0.65 1.24 2.97; N -0.10 2.20 -2.45; Ti -2.67 1.36 -1.50; N -2.52 2.32 0.22; N 3.22 1.37 0.06"}, "host_atoms_displaced_over_1_Å_at_the_start": {"N": 1}, "rise_in_the_cell's_pressure_on_insertion_GPa": 0.52, "estimated_change_at_a_relaxed_volume_eV": {"solution_energy": -0.01, "barrier": -0.01}, "at_the_top": {"neighbours": {"C": {"count": 2, "shortest_Å": 1.94, "mean_Å": 2.0}, "N": {"count": 2, "shortest_Å": 2.01, "mean_Å": 2.19}, "Ti": {"count": 6, "shortest_Å": 2.48, "mean_Å": 2.9}}, "charge_e": 0.38, "volume_Å³": 12.7, "moment_μB": 0.0}, "moving_most_across_the_top": "the guest", "at_the_end": {"neighbours": {"C": {"count": 2, "shortest_Å": 1.85, "mean_Å": 2.01}, "N": {"count": 1, "shortest_Å": 1.81, "mean_Å": 1.81}, "Ti": {"count": 5, "shortest_Å": 2.58, "mean_Å": 2.73}}, "charge_e": 0.32, "volume_Å³": 13.7, "moment_μB": 0.0}, "jump_Å": 2.7, "neighbours_left_behind": 8, "other_atoms_that_moved_over_1_Å": [], "band": [[0.0, 0.0], [0.5, 0.17], [1.1, 0.36], [1.4, 0.7], [2.0, 0.98], [2.3, 0.88], [2.7, 0.8]], "other_bands'_tops_eV": ["0.98", "1.03", "1.04", "1.04", "1.15", "1.45 (unfinished)"], "moved_with_spin": false, "rise_in_the_cell's_pressure_from_start_to_top_GPa": 0.18}}, {"cell": 2, "solution_energy_eV": {"PBEsol": 0.66, "RPBE": 0.89}, "barrier_eV": {"PBEsol": 0.44, "RPBE": 0.38}, "top_over_the_element_eV": {"RPBE": 1.27}, "end_over_start_eV": {"r²SCAN": 0.13, "PBEsol": 0.05, "RPBE": 0.27}, "log10_of_the_hop's_rate_per_s": {"100 °C": {"r²SCAN": 8.8, "PBEsol": 7.0, "RPBE": 7.8, "spread": 1.8}, "400 °C": {"r²SCAN": 10.9, "PBEsol": 9.9, "RPBE": 10.3, "spread": 1.0}}, "in_r²SCAN": {"start's_distance_from_the_void_Å": 0.4, "at_the_start": {"neighbours": {"N": {"count": 2, "shortest_Å": 1.98, "mean_Å": 1.99}, "Ti": {"count": 9, "shortest_Å": 2.51, "mean_Å": 3.01}}, "charge_e": 0.28, "volume_Å³": 14.6, "moment_μB": 0.0}, "host_atoms_displaced_over_1_Å_at_the_start": {}, "rise_in_the_cell's_pressure_on_insertion_GPa": 1.02, "estimated_change_at_a_relaxed_volume_eV": {"solution_energy": -0.03, "barrier": 0.0}, "at_the_top": {"neighbours": {"N": {"count": 1, "shortest_Å": 1.9, "mean_Å": 1.9}, "Ti": {"count": 5, "shortest_Å": 2.42, "mean_Å": 2.82}}, "charge_e": -0.15, "volume_Å³": 18.8, "moment_μB": 0.0, "atoms_near": "N -1.31 -0.20 1.35; Ti 1.67 -1.59 -0.72; C -2.39 0.50 0.78; Ti 0.48 0.29 -2.56; N -1.27 1.01 -2.29; Ti -0.17 -1.44 2.47; Ti -2.08 1.89 -0.82; N 1.31 -2.33 1.43; N 2.36 -0.21 -2.04; Ti -1.36 1.32 2.64; N -0.64 3.28 -0.49; N 0.09 2.65 2.19; N -2.58 -1.65 -1.59; N -1.51 -2.79 1.43; N 0.71 -3.23 -1.16; N 2.31 2.68 -0.15; Ti 2.60 -0.95 2.22"}, "moving_most_across_the_top": "the guest", "at_the_end": {"neighbours": {"C": {"count": 1, "shortest_Å": 2.18, "mean_Å": 2.18}, "N": {"count": 3, "shortest_Å": 1.98, "mean_Å": 2.03}, "Ti": {"count": 7, "shortest_Å": 2.68, "mean_Å": 2.9}}, "charge_e": 0.43, "volume_Å³": 13.0, "moment_μB": 0.0, "cell's_moment_μB": 0.5}, "jump_Å": 2.24, "neighbours_left_behind": 7, "other_atoms_that_moved_over_1_Å": [], "band": [[0.0, 0.0], [0.2, 0.21], [0.3, 0.27], [0.8, 0.36], [1.9, 0.1], [2.2, -0.12], [2.2, 0.12]], "band's_warnings": ["neb_end_point"], "other_bands'_tops_eV": ["0.36", "0.36", "0.36", "2.31 (unfinished)"], "moved_with_spin": false, "rise_in_the_cell's_pressure_from_start_to_top_GPa": -0.09}}, {"cell": 2, "solution_energy_eV": {"r²SCAN": 0.29, "PBEsol": 0.13, "RPBE": 0.59}, "barrier_eV": {"r²SCAN": 0.68, "PBEsol": 0.6, "RPBE": 0.66}, "top_over_the_element_eV": {"r²SCAN": 0.97, "PBEsol": 0.73, "RPBE": 1.24}, "end_over_start_eV": {"r²SCAN": 0.39, "PBEsol": 0.27, "RPBE": 0.39}, "log10_of_the_hop's_rate_per_s": {"100 °C": {"r²SCAN": 3.7, "PBEsol": 4.8, "RPBE": 4.0, "spread": 1.1}, "400 °C": {"r²SCAN": 8.1, "PBEsol": 8.6, "RPBE": 8.2, "spread": 0.5}}, "in_r²SCAN": {"start's_distance_from_the_void_Å": 3.8, "at_the_start": {"neighbours": {"N": {"count": 3, "shortest_Å": 1.94, "mean_Å": 2.0}, "Ti": {"count": 5, "shortest_Å": 2.7, "mean_Å": 2.87}}, "charge_e": 0.62, "volume_Å³": 12.0, "moment_μB": 0.0}, "host_atoms_displaced_over_1_Å_at_the_start": {}, "rise_in_the_cell's_pressure_on_insertion_GPa": 0.24, "estimated_change_at_a_relaxed_volume_eV": {"solution_energy": 0.0, "barrier": 0.0}, "at_the_top": {"neighbours": {"C": {"count": 2, "shortest_Å": 2.12, "mean_Å": 2.18}, "N": {"count": 3, "shortest_Å": 1.96, "mean_Å": 2.27}, "Ti": {"count": 3, "shortest_Å": 2.65, "mean_Å": 2.71}}, "charge_e": 0.57, "volume_Å³": 12.6, "moment_μB": 0.0}, "moving_most_across_the_top": "the guest", "at_the_end": {"neighbours": {"C": {"count": 1, "shortest_Å": 2.37, "mean_Å": 2.37}, "N": {"count": 3, "shortest_Å": 1.96, "mean_Å": 2.0}, "Ti": {"count": 6, "shortest_Å": 2.59, "mean_Å": 2.99}}, "charge_e": 0.6, "volume_Å³": 13.5, "moment_μB": 0.0}, "jump_Å": 2.3, "neighbours_left_behind": 4, "other_atoms_that_moved_over_1_Å": [], "band": [[0.0, 0.0], [0.0, 0.0], [0.4, 0.08], [0.9, 0.4], [1.4, 0.63], [1.9, 0.49], [2.3, 0.35]], "band's_warnings": ["neb_end_point"], "other_bands'_tops_eV": ["0.63", "2.09 (unfinished)", "2.26 (unfinished)"], "moved_with_spin": false, "rise_in_the_cell's_pressure_from_start_to_top_GPa": -0.46}}, {"cell": 3, "solution_energy_eV": {"PBEsol": 0.84, "RPBE": 1.15}, "barrier_eV": {"PBEsol": 0.63, "RPBE": 0.55}, "top_over_the_element_eV": {"PBEsol": 1.46, "RPBE": 1.71}, "end_over_start_eV": {"PBEsol": -0.25, "RPBE": -0.06}, "log10_of_the_hop's_rate_per_s": {"100 °C": {"r²SCAN": 3.3, "PBEsol": 4.4, "RPBE": 5.4, "spread": 2.1}, "400 °C": {"r²SCAN": 7.8, "PBEsol": 8.5, "RPBE": 9.0, "spread": 1.2}}, "in_r²SCAN": {"start's_distance_from_the_void_Å": 0.3, "at_the_start": {"neighbours": {"C": {"count": 1, "shortest_Å": 1.93, "mean_Å": 1.93}, "N": {"count": 2, "shortest_Å": 2.0, "mean_Å": 2.06}, "Ti": {"count": 7, "shortest_Å": 2.63, "mean_Å": 2.82}}, "charge_e": 0.24, "volume_Å³": 13.1, "moment_μB": 0.0, "atoms_near": "C 1.54 0.85 -0.79; N -1.24 -0.86 1.30; N -0.99 -1.18 -1.45; N 1.22 0.96 -2.09; Ti 0.55 -0.84 2.43; Ti -1.37 1.39 1.79; Ti -0.56 -2.62 0.06; Ti -2.63 -0.33 -0.83; Ti 0.80 -1.02 -2.48; Ti 2.54 -1.33 0.41; N -2.67 1.33 0.25; N 1.16 -2.56 1.12; N 2.29 0.02 2.00; N 2.07 -2.03 -1.42; Ti 2.91 1.44 0.64; N -0.96 3.18 1.10; N -0.15 0.60 3.54"}, "host_atoms_displaced_over_1_Å_at_the_start": {}, "rise_in_the_cell's_pressure_on_insertion_GPa": 0.62, "estimated_change_at_a_relaxed_volume_eV": {"solution_energy": -0.01, "barrier": 0.0}, "at_the_top": {"neighbours": {"C": {"count": 1, "shortest_Å": 2.01, "mean_Å": 2.01}, "Ti": {"count": 7, "shortest_Å": 2.46, "mean_Å": 2.89}}, "charge_e": -0.12, "volume_Å³": 15.9, "moment_μB": 0.0, "cell's_moment_μB": 0.6, "atoms_near": "C 1.57 -0.36 -1.20; Ti -1.89 0.08 1.57; Ti 2.48 0.19 0.49; N 0.90 -0.41 -2.34; N -1.46 1.91 0.88; Ti 1.02 1.96 -1.54; N -0.91 1.79 -2.05; N 1.89 -1.24 1.80; N -1.75 -2.13 1.09; Ti 0.08 -2.04 2.16; Ti 0.27 2.54 1.54; N -3.13 0.07 0.02; Ti -2.56 1.74 -0.94; N 2.24 1.70 1.67; Ti 2.15 -2.55 0.20; N -1.44 -2.60 -1.74; N -0.62 -0.68 3.37; Ti 1.44 0.34 3.17; Ti -2.97 -1.63 -0.99; N 1.09 3.36 -0.22; Ti 0.36 -2.31 -2.71"}, "moving_most_across_the_top": "the guest", "at_the_end": {"neighbours": {"C": {"count": 1, "shortest_Å": 1.97, "mean_Å": 1.97}, "N": {"count": 3, "shortest_Å": 1.93, "mean_Å": 2.07}, "Ti": {"count": 6, "shortest_Å": 2.58, "mean_Å": 2.71}}, "charge_e": 0.5, "volume_Å³": 10.9, "moment_μB": 0.0, "cell's_moment_μB": 0.6}, "jump_Å": 4.69, "neighbours_left_behind": 10, "other_atoms_that_moved_over_1_Å": [], "band": [[0.0, 0.0], [0.6, 0.39], [1.3, 0.68], [1.8, 0.42], [2.0, 0.52], [2.3, 0.6], [2.9, 0.48], [3.6, 0.05], [4.3, 0.02], [4.5, 0.02], [4.7, -0.13]], "other_bands'_tops_eV": ["1.17", "0.90 (unfinished)", "1.17 (unfinished)", "1.25 (unfinished)", "1.73 (unfinished)"], "moved_with_spin": false, "rise_in_the_cell's_pressure_from_start_to_top_GPa": -0.15}}, {"cell": 3, "solution_energy_eV": {"r²SCAN": 1.16, "PBEsol": 0.86, "RPBE": 1.23}, "barrier_eV": {"r²SCAN": 0.48, "PBEsol": 0.43, "RPBE": 0.48}, "top_over_the_element_eV": {"r²SCAN": 1.64, "PBEsol": 1.29, "RPBE": 1.72}, "end_over_start_eV": {"r²SCAN": 0.33, "PBEsol": 0.24, "RPBE": 0.32}, "log10_of_the_hop's_rate_per_s": {"100 °C": {"r²SCAN": 6.4, "PBEsol": 7.1, "RPBE": 6.3, "spread": 0.8}, "400 °C": {"r²SCAN": 9.5, "PBEsol": 9.9, "RPBE": 9.5, "spread": 0.4}}, "in_r²SCAN": {"start's_distance_from_the_void_Å": 0.3, "at_the_start": {"neighbours": {"N": {"count": 3, "shortest_Å": 1.91, "mean_Å": 2.1}, "Ti": {"count": 8, "shortest_Å": 2.64, "mean_Å": 2.86}}, "charge_e": 0.25, "volume_Å³": 12.8, "moment_μB": 0.0}, "host_atoms_displaced_over_1_Å_at_the_start": {}, "rise_in_the_cell's_pressure_on_insertion_GPa": 0.51, "estimated_change_at_a_relaxed_volume_eV": {"solution_energy": -0.01, "barrier": 0.0}, "at_the_top": {"neighbours": {"N": {"count": 2, "shortest_Å": 1.83, "mean_Å": 1.84}, "Ti": {"count": 5, "shortest_Å": 2.6, "mean_Å": 2.84}}, "charge_e": 0.5, "volume_Å³": 13.8, "moment_μB": 0.0}, "moving_most_across_the_top": "Ti, 2.6 Å from the guest", "at_the_end": {"neighbours": {"N": {"count": 3, "shortest_Å": 1.84, "mean_Å": 2.06}, "Ti": {"count": 5, "shortest_Å": 2.69, "mean_Å": 2.85}}, "charge_e": 0.56, "volume_Å³": 13.6, "moment_μB": 0.0}, "jump_Å": 1.81, "neighbours_left_behind": 6, "other_atoms_that_moved_over_1_Å": ["Ti 1.9"], "band": [[0.0, 0.0], [0.2, 0.06], [0.4, 0.26], [0.5, 0.21], [0.8, 0.2], [1.1, 0.2], [1.4, 0.35], [1.6, 0.44], [1.7, 0.41], [1.7, 0.35], [1.8, 0.3]], "other_bands'_tops_eV": ["1.26", "1.27", "1.27", "1.86", "2.13 (unfinished)", "2.57 (unfinished)"], "moved_with_spin": false, "rise_in_the_cell's_pressure_from_start_to_top_GPa": -0.07}}], "run_times": ["a search for paths on the learned potential PET-MAD-S 1.6 (121 atoms): 3,864 s on 16 vCPUs (AMD EPYC).", "r²SCAN relaxations and elastic bands in our DFT code, for a guest in a void, 15 runs (121 atoms): 36 to 121 s each on one H200.", "searches for saddles and their ends with the learned potential PET-MAD, and not DFT, 6 runs (121 atoms): 1,133 to 3,956 s each on 16 vCPUs (AMD EPYC, Intel Xeon).", "a search for paths on the learned potential PET-MAD-S 1.6, 3 runs (121 atoms): 1,282 to 1,845 s each on 4 vCPUs (AMD EPYC, Intel Xeon).", "searches for lower electronic states, and single points in r²SCAN, PBEsol and RPBE, in our DFT code, 10 runs (120 to 121 atoms): 24 to 94 s each on one H200.", "r²SCAN relaxations and elastic bands in our DFT code, for a guest in a void (121 atoms): 32 s on one H100.", "searches for lower electronic states, and single points in r²SCAN, PBEsol and RPBE, in our DFT code (121 atoms): 92 s on one H100.", "r²SCAN relaxation of an element's crystal in our DFT code (1 atoms): 9 s on 8 vCPUs (AMD EPYC).", "PBEsol relaxation of an element's crystal in our DFT code (1 atoms): 7 s on 8 vCPUs (AMD EPYC).", "RPBE relaxation of an element's crystal in our DFT code (1 atoms): 8 s on 8 vCPUs (AMD EPYC)."]}